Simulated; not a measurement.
{"formula": "Ag6Au3In2", "space_group": "C2/m", "property": "relaxed structure and formation energy", "method": {"name": "r²SCAN", "program": "dft", "known_error": "On alloys and other crystals with few anions or none in our tests, it missed measured formation enthalpies by 0.05 eV per atom and volumes by 1.5% on average. Its competing phases and elements may have used any of our builds. Put on one zero, their energies agreed within 0.13 meV per atom in nine of ten, but about one magnetic run in fifty ended in another state."}, "notes": ["A learned potential took the relaxation's first steps, and DFT finished it. No distortion of lower symmetry was looked for, except any that an order of spins or orbitals brings, so the crystal may be unstable against one.", "The values with spin–orbit coupling rest on a further run, with no atom moved. All the others leave it out.", "The hull is built from a list of measured and predicted phases of these elements, in the same method. Most of those were relaxed by a learned potential and then loosely by DFT, which in a few left the potential's cell as it was.", "In our tests the cohesive energies of 22 transition metals missed by 0.4 eV per atom on average, and a compound carries its elements' errors in proportion.", "The states at the Fermi level are averaged over about 0.1 eV.", "A label such as Ag1 counts that element's sites, in the structure's order.", "The formation energy is relative to fcc Ag, fcc Au and tetragonal In.", "Our list of phases has no other structure of this formula, so none was compared."], "structure": {"cell": {"a": 9.21, "b": 4.206, "c": 10.661, "beta": 105.88}, "sites": [["Ag", "4i", 0.274, 0, 0.9116], ["Ag", "4i", 0.3658, 0, 0.5457], ["Ag", "4i", 0.4514, 0, 0.1774], ["Au", "2a", 0, 0, 0], ["Au", "4i", 0.0923, 0, 0.6383], ["In", "4i", 0.1807, 0, 0.2723]], "relaxed_in": "r²SCAN", "before_relaxation": {"source": "a calculated one from the Alexandria database", "space_group": "C2/m", "cell": {"a": 9.385, "b": 4.22, "c": 10.838, "beta": 106.77}, "sites": [["Ag", "4i", 0.2739, 0, 0.9116], ["Ag", "4i", 0.3654, 0, 0.5449], ["Ag", "4i", 0.4513, 0, 0.178], ["Au", "2a", 0, 0, 0], ["Au", "4i", 0.092, 0, 0.6382], ["In", "4i", 0.1811, 0, 0.2723]]}}, "values": {"formation_energy_eV_per_atom": -0.107, "energy_above_hull_meV_per_atom": 21, "cohesive_energy_eV_per_atom": 3.04, "band_gap_eV": 0.0, "states_at_fermi_level_per_eV_per_atom": 0.27, "unenhanced_sommerfeld_coefficient_mJ_per_K2_per_mol_of_atoms": 0.64, "density_g_per_cm3": 12.27, "volume_Å3_per_atom": 18.06, "magnetic_order": "none", "formation_energy_with_spin_orbit_eV_per_atom": -0.107, "band_gap_with_spin_orbit_eV": 0.0, "states_at_fermi_level_with_spin_orbit_per_eV_per_atom": 0.28, "dimensions_of_bonding": 3, "is_polar": false, "nearest_neighbours_Å": {"Ag–Ag": 2.86, "Au–In": 2.92}, "neighbours": {"Ag1": "6 Ag at 2.86 to 2.94 Å, 4 Au (3 at 2.93 and 1 at 2.94 Å) and 2 In at 2.98 Å [cuboctahedron]", "Ag2": "4 Ag (1 at 2.89, 2 at 2.96 and 1 at 2.97 Å), 5 Au (2 at 2.94, 1 at 2.95 and 2 at 2.97 Å) and 3 In (1 at 2.95 and 2 at 2.97 Å) [cuboctahedron]", "Ag3": "5 Ag at 2.86 to 2.97 Å, 3 In (1 at 2.94 and 2 at 2.96 Å) and 4 Au (2 at 2.94 and 2 at 2.98 Å) [cuboctahedron]", "Au1": "2 In at 2.92 Å and 10 Ag (6 at 2.93 and 4 at 2.94 Å) [cuboctahedron]", "Au2": "3 In (1 at 2.92 and 2 at 2.93 Å), 8 Ag at 2.94 to 2.98 Å and 1 Au at 2.97 Å [cuboctahedron]", "In": "4 Au (2 at 2.92 and 2 at 2.93 Å) and 8 Ag at 2.94 to 2.98 Å [cuboctahedron]"}, "lowest_mixture_of_other_formulas": [{"formula": "Ag3Au", "space_group": "Pm-3m", "share_of_atoms": 0.727, "formation_energy_eV_per_atom": -0.059, "structure_is_from": "the Materials Project"}, {"formula": "AuIn2", "space_group": "Fm-3m", "share_of_atoms": 0.273, "formation_energy_eV_per_atom": -0.312, "structure_is_from": "the Materials Project"}], "energy_above_that_mixture_meV_per_atom": 21}, "notes_on_the_results": {"notes": ["The relaxed crystal is itself among the listed phases, one from Alexandria.", "No lower state came from starting with parallel spins."]}, "run_times": {"relaxation_and_ground_state": ["The learned potential PET-MAD, first guess at the structure, which DFT may not use (11 atoms): 10 s on 4 vCPUs (Intel Xeon).", "r²SCAN single point, 2 runs (11 atoms): 12 s (180 k-points, light settings) and 14 s (48 k-points, spin-polarised) on 4 vCPUs (Intel Xeon).", "r²SCAN single point, 3 runs (11 atoms): from 11 s (180 k-points, spin-polarised, light settings) to 14 s (480 k-points) on 16 vCPUs (AMD EPYC), summing to 36 s.", "r²SCAN relaxation, 2 runs (11 atoms): 19 s (200 k-points, 6 steps) and 26 s (480 k-points, 5 steps) on 16 vCPUs (AMD EPYC).", "r²SCAN single point with band energies (11 atoms, 240 k-points, bands at 318 k-points): 15 s on 16 vCPUs (AMD EPYC).", "r²SCAN single point with density of states (11 atoms, 120 k-points, 960-point k-mesh for the density of states): 20 s on 16 vCPUs (AMD EPYC).", "r²SCAN+SOC single point with density of states (11 atoms, 120 k-points, 960-point k-mesh for the density of states): 52 s on 16 vCPUs (AMD EPYC).", "Together these used 47 vCPU-minutes."]}}